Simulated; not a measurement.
{"formula": "AgVO3", "space_group": "C2/c", "property": "spin–orbit splittings at the band edges", "method": {"name": "r²SCAN with spin–orbit coupling", "program": "dft", "known_error": "In our tests on 11 semiconductors with no atom heavier than tellurium, r²SCAN's split-off energies were typically 5% under the measured ones (in Carrier and Wei, arXiv:cond-mat/0403409), while its gaps are usually too narrow, and its spin splittings have had only one test against measurement (Sakano et al., arXiv:1205.3005)."}, "notes": ["The bands, and so the gap, were made self-consistent with spin–orbit coupling, with no atom moved.", "The crystal has an inversion, which with time reversal keeps every level twofold, so no band's spins are split.", "Coordinates of k are in the reciprocal axes of the conventional cell.", "The remaining notes are on the crystal's structure and ground state.", "r²SCAN puts Cu's and Ag's filled d levels too high, so such a compound's gap is typically 0.8 to 1.5 eV too narrow, and can close."], "caution": "The crystal's structure or ground state is in some doubt; see the notes after the results.", "structure": {"cell": {"a": 10.722, "b": 9.977, "c": 5.771, "beta": 110.77}, "sites": [["Ag", "4e", 0, 0.0881, 0.25], ["Ag", "4e", 0, 0.759, 0.25], ["V", "8f", 0.1849, 0.4167, 0.2339], ["O", "8f", 0.1305, 0.2628, 0.1414], ["O", "8f", 0.1492, 0.0815, 0.6573], ["O", "8f", 0.1313, 0.4674, 0.48]], "relaxed_in": "r²SCAN", "starting_structure": "a measured one from the Crystallography Open Database"}, "values": {"r²SCAN_gap_without_the_coupling_eV": 2.0, "r²SCAN_gap_with_the_coupling_eV": 1.96, "valence_top_at": "Γ", "conduction_bottom_at": "near k = (1.17, 0, −0.35)", "valence_spin_splitting_meV": 0, "valence_spin_splitting_coefficient_α_eV_Å": 0, "conduction_spin_splitting_meV": 0, "conduction_spin_splitting_coefficient_α_eV_Å": 0}, "ground_state": {"method": "r²SCAN", "program": "dft", "energy_above_hull_meV_per_atom": 5, "magnetic_order": "none"}, "notes_on_the_results": {"notes": ["Without the coupling, neither edge is a threefold level that lies clear of the other bands, so no split-off energy is given.", "The remaining notes are on the crystal's structure and ground state.", "The crystal's relaxation moved far from the starting structure.", "The crystal lies 5 meV per atom above another structure of this formula, one from the Materials Project in space group Cm."]}, "run_times": {"this_property": ["r²SCAN+SOC single point with band energies (20 atoms, 36 k-points, with a search for the band edges over many further k-points): 21 s on 16 vCPUs (AMD EPYC)."]}}